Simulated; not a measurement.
{"formula": "CuNi2Ge4O12", "space_group": "P-1", "property": "Bader charges", "method": {"name": "r²SCAN+U (U = 3 eV on Cu and 2.4 eV on Ni), with Bader's analysis of the density", "program": "our DFT code", "known_error": "In our tests on over 100 crystals, our DFT code's and VASP's mean charges of an element differed by 0.01 e in the median, and by about 0.3 e at most, in perchlorates, where our DFT code's match a calculation with all the electrons."}, "notes": ["Sites are numbered by element in the order of the structure's list, and are given only where an element's atoms differ by 0.05 e or more.", "A Bader charge is not an oxidation state: in a salt it's usually smaller, and in an alloy it also counts how the atoms share the space.", "Our own script averages the atoms' charges, and gives any maximum of the density on a bond between two like atoms of a non-metal or metalloid to those atoms.", "The remaining notes are on the crystal's structure and ground state.", "In our tests on ten oxides and oxychlorides of divalent Cu, the gap in r²SCAN with a U missed measured ones by 0.4 eV on average, and was from 1.0 too narrow to 0.4 too wide.", "r²SCAN+U can choose the wrong magnetic order, or give one to a crystal that really has none.", "Where Cu is beyond divalent, the gap and the moments can be false: r²SCAN with a U gave both to LaCuO₃, whose films are paramagnetic metals (Wang et al., arXiv:2504.07369, 2025)."], "structure": {"cell": {"a": 4.616, "b": 7.15, "c": 7.04, "alpha": 109.66, "beta": 99.87, "gamma": 91.91}, "sites": [["Cu", "1a", 0, 0, 0], ["Ni", "2i", 0.0333, 0.4255, 0.1753], ["Ge", "2i", 0.398, 0.7634, 0.6201], ["Ge", "2i", 0.4612, 0.2333, 0.8216], ["O", "2i", 0.1917, 0.5482, 0.6185], ["O", "2i", 0.2118, 0.3977, 0.9326], ["O", "2i", 0.245, 0.215, 0.2388], ["O", "2i", 0.2594, -0.0011, 0.6771], ["O", "2i", 0.2729, 0.8063, 0.9921], ["O", "2i", 0.3604, 0.6823, 0.3442]], "relaxed_in": "r²SCAN+U (U = 3 eV on Cu and 2.4 eV on Ni)", "starting_structure": "a calculated one from the Open Quantum Materials Database"}, "values": {"mean_charges_e": {"Cu": 1.27, "Ni": 1.46, "Ge": 2.49, "O": -1.18}, "charges_of_unlike_sites_e": {"O1": -0.91, "O2": -1.18, "O3": -1.19, "O4": -1.27, "O5": -1.24, "O6": -1.28}, "mean_basin_volumes_Å3": {"Cu": 10.0, "Ni": 8.0, "Ge": 7.7, "O": 13.1}}, "ground_state": {"method": "r²SCAN+U", "program": "our DFT code", "energy_above_hull_meV_per_atom": 155, "magnetic_order": "antiferromagnetic"}, "run_times": {"this_property": ["Our DFT code, r²SCAN+U single point with Bader charges (38 atoms, 100 k-points, spin-polarised): 2.0 min on 16 vCPUs (AMD EPYC)."]}}